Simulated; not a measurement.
{"formula": "Pd3BBi", "space_group": "Pm-3m", "property": "electric field gradients and quadrupole couplings", "method": {"name": "r²SCAN", "program": "our DFT code", "known_error": "In our tests on 74 crystals, 83 quadrupole couplings of various elements lay typically 10% from the measured ones, and within 25% four times in five, though small ones can be far off."}, "notes": ["The gradients are for atoms at rest. Vzz is the tensor's principal value of largest size. A coupling is the size of eQVzz/h, for the isotope's tabulated quadrupole moment Q (Stone, IAEA, INDC(NDS)-0833, 2021).", "Spin–orbit coupling is left out, which can move the gradients at and beside Bi. In our tests it moved some heavy elements' by next to nothing, and Bi's in Bi₂Se₃ by over half.", "The gradient at Pd is what is left of large parts that cancel. In our repeats of gradients over 0.3 × 10²¹ V/m² that passed our other checks, our DFT code's and VASP's sizes differed by over a quarter at 3 of 36 sites of Pd and 12 of 55 of Pt."], "structure": {"cell": {"a": 4.306}, "sites": [["Pd", "3c", 0, 0.5, 0.5], ["B", "1b", 0.5, 0.5, 0.5], ["Bi", "1a", 0, 0, 0]], "relaxed_in": "r²SCAN", "starting_structure": "a calculated one from the Alexandria database"}, "values": {"sites": {"Pd": {"Vzz_1e21_V_per_m2": -2.1, "asymmetry": 0.0, "Vzz_axis": "along ⟨100⟩ (towards a neighbouring B)", "isotope": "105Pd", "quadrupole_coupling_size_MHz": 33.6, "highest_NQR_line_MHz": 10.1}, "B": {"Vzz_1e21_V_per_m2": 0.0}, "Bi": {"Vzz_1e21_V_per_m2": 0.0}}}, "ground_state": {"method": "r²SCAN", "program": "our DFT code", "energy_above_hull_meV_per_atom": 128, "magnetic_order": "none"}, "notes_on_the_results": {"notes": ["Among the atoms of Pd, Vzz lies along 3 different directions.", "By Löwdin's projections, Pd's d orbitals hold 9.26 electrons, and dxy + dx²−y² − (dxz + dyz)/2 − dz² is +0.28, with z along the axis of Vzz. These counts move charge from anions to cations, so they compare only between sites with like neighbours, and to about 0.03 electron. A positive imbalance makes Vzz more positive, but uneven p orbitals, which aren't counted, often outweigh it."]}, "run_times": {"this_property": ["Our DFT code, r²SCAN single point with electric field gradients, 2 runs (5 atoms): 6 s (2,916 k-points) and 18 s (5,324 k-points) on 4 vCPUs.", "Our DFT code, r²SCAN single point (5 atoms, 1,024 k-points): 8 s on 4 vCPUs (Intel Xeon).", "Together these used 2.1 vCPU-minutes."]}}